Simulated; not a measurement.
{"formula": "Nb2Pt", "space_group": "P4_2/mnm", "property": "electric field gradients and quadrupole couplings", "method": {"name": "r²SCAN", "program": "dft", "known_error": "These runs use's own PAW data, which differ from the ground state's."}, "notes": ["The gradients are for atoms at rest. Vzz is the tensor's principal value of largest size. A coupling is the size of eQVzz/h, for the isotope's tabulated quadrupole moment Q (Stone, IAEA, INDC(NDS)-0833, 2021). A site's number counts its element's sites in the structure's order.", "Spin–orbit coupling is left out, which can move the gradients at and beside Pt. In our tests it moved some heavy elements' by next to nothing, and Bi's in Bi₂Se₃ by over half."], "caution": "Some of these results are doubtful; see the notes after them.", "structure": {"cell": {"a": 9.956, "c": 5.143}, "sites": [["Nb", "4f", 0.392, 0.392, 0], ["Nb", "8i", 0.1252, 0.4619, 0], ["Nb", "8j", 0.1781, 0.1781, 0.2534], ["Pt", "2a", 0, 0, 0], ["Pt", "8i", 0.0675, 0.7354, 0]], "relaxed_in": "r²SCAN", "starting_structure": "a calculated one from the Materials Project"}, "values": {"sites": {"Nb1": {"Vzz_1e21_V_per_m2": -1.12, "asymmetry": 0.63, "isotope": "93Nb", "quadrupole_coupling_size_MHz": 8.63, "highest_NQR_line_MHz": 1.39}, "Nb2": {"Vzz_1e21_V_per_m2": 5.0, "asymmetry": 0.06, "isotope": "93Nb", "quadrupole_coupling_size_MHz": 38.7, "highest_NQR_line_MHz": 6.44}, "Nb3": {"Vzz_1e21_V_per_m2": 7.14, "asymmetry": 0.41, "isotope": "93Nb", "quadrupole_coupling_size_MHz": 55.3, "highest_NQR_line_MHz": 9.09}, "Pt1": {"Vzz_1e21_V_per_m2": -12.0, "asymmetry": 0.9, "Vzz_axis": "along c"}, "Pt2": {"Vzz_1e21_V_per_m2": 4.38, "asymmetry": 0.78, "Vzz_axis": "at right angles to c"}}}, "ground_state": {"method": "r²SCAN", "program": "dft", "energy_above_hull_meV_per_atom": 4, "magnetic_order": "none"}, "notes_on_the_results": {"notes": ["By Löwdin's projections in the DFT code, Pt1's d orbitals hold 8.82 electrons, and dxy + dx²−y² − (dxz + dyz)/2 − dz² is −0.08, with z along the axis of Vzz; Pt2's d orbitals hold 8.76 electrons, and dxy + dx²−y² − (dxz + dyz)/2 − dz² is 0.00, with z along the axis of Vzz. These counts move charge from anions to cations, so they compare only between sites with like neighbours, and to about 0.03 electron. A positive imbalance makes Vzz more positive, but uneven p orbitals, which aren't counted, often outweigh it.", "The gradient at Pt1 and Pt2 is what is left of large parts that cancel.", "At Nb1, Nb2 and Nb3, a coarser mesh of k-points may change the gradient by up to a quarter, or by 0.04 × 10²¹ V/m² where it is small.", "We haven't compared a gradient at Pt1 and Pt2 with measurement, so the known error doesn't cover it.", "Where the asymmetry is near 1, Vzz's sign and axis say little."]}, "run_times": {"this_property": ["r²SCAN single point with electric field gradients (30 atoms, 192 k-points): 3.2 min on 4 vCPUs (Intel Xeon).", "r²SCAN single point with electric field gradients on a coarser k-mesh as a check (30 atoms, 108 k-points): 83 s on 4 vCPUs (Intel Xeon).", "r²SCAN single point (30 atoms, 180 k-points): 27 s on 16 vCPUs (AMD EPYC).", "Together these used 25 vCPU-minutes."]}}